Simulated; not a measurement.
{"film": "amorphous In–Ga oxide (In:Ga = 2:1)", "defect": "two H in an oxygen vacancy", "series": "Pairs of H in oxygen vacancies in amorphous In–Ga oxide (In:Ga = 2:1), from site to site", "method": "Plane-wave PAW DFT in our DFT code, at the one k-point (¼, ¼, ¼) and at the film's own fixed lattice. r²SCAN found the structures, with the middle of a smooth cutoff at 330 eV in the searches and then at 540 eV. HSE06, DD-PBE0 and HISS are single points at those structures, at 510 eV. DD-PBE0 has 1/ε∞ = 0.259 of exact exchange, by the film's calculated ε∞, and HISS is a double range-separated hybrid. An even number of electrons was relaxed without spin, and then tested for a lower magnetic state in r²SCAN, but in the hybrids only at saddles with a narrow gap. \"HSE06, relaxed\" is no single point, but has each structure converged again in HSE06. At each charge DFT relaxed starting structures about the site, and for a full shell that stayed there a learned potential proposed more. The lowest form at the site was taken, which needn't be the lowest in the cell. Where hops were searched, it then settled, step by step, into any lower minimum that it reaches with its electrons kept, either over less than 0.2 eV or, if that minimum is no hop away, by a way no higher than its lowest hop. Values are for the settled form unless they say otherwise. At charge 0 only forms with both H on metals were searched, and others may lie lower. At +2, which was searched less widely, the pair is H₂, or one H on metal with a hydroxyl near it. A formation energy has the Fermi level at the conduction edge, counts O from ½O₂ and H from ½H₂ at rest, and has Kumagai and Oba's correction for a charge's images. A level (q/q′) is the Fermi level at which those charges tie. Levels are counted from the same method's conduction edge in the perfect cell, with its atoms at rest, so a negative one is in the gap and a positive one in the band. That edge is at Γ, from a 2×2×2 mesh. Electrons that spread over more than a quarter of the atoms are the band's, and give no value. Atoms' shares and charges, lengths and harmonic wavenumbers are r²SCAN's. A free energy adds the ideal gas and three modes for each atom that comes or goes, and no other change in the film's vibrations or edges. To see whether the glass itself had relaxed, each full shell's form was undone, with any missing O put back in the best of up to 25 holes. A form one hop away wasn't, and may include such a gain. It's the end of one of the lowest few hops, and others may end lower. In, Ga and Zn count as bonded to O within 2.65, 2.35 and 2.5 Å, and to H within 2.45, 2.2 and 2.25. A bond to O is broken or made if it passes that by 0.15 Å on both sides. Coordinates are in Å from the O, the vacant site, the H or the middle of two H.", "film's_making": "The film is modelled by 8 cubic, periodic and stoichiometric cells of 180 atoms, with no surface and no hydrogen of their own. A learned potential cooled each from a melt, at 10 K/ps from 1,900 to 700 K, at no pressure. r²SCAN relaxed the cells to zero pressure, though a cube keeps a shear stress of about 1 GPa, and aged them: it put a vacancy (neutral, and +2) or a proton at each O, or a hydride beside each metal atom, relaxed, undid that and relaxed again, and kept any form that was over 0.04 eV lower with no O–O or metal–metal bond. A wider search can still find lower ones. A sputtered or ALD film isn't made so, and its structure may differ.", "known_errors": "At 34 sites r²SCAN's search was repeated with twice the effort and another seed. Of their 60 forms, 49 kept their energy within 0.05 eV. Seven came out lower, by up to 0.4 eV (about 30% of r²SCAN's gap), and four higher, by up to 0.75. Forms in five compositions were relaxed again in cells eight times as large, in r²SCAN at the lower cutoff and with no new search. Some bare vacancies then gave their electrons to the band, and fell by 0.4 to 1.5 eV (30% of r²SCAN's gap or more), so the small cell can hold forms that a film wouldn't. They were all three neutral ones whose filled level lay within 0.3 eV of the conduction edge, three of 13 from there to 0.7, and seven of nine at +1 within 0.6, but none of 13 deeper forms. With electrons kept at the defect, 39 levels moved by 0.05 eV (root mean square; 4% of that gap), and 81 formation energies by 0.06, but 20 others, in which more than five atoms move over 0.5 Å, by 0.18 (15%). At the same structures, 16 r²SCAN levels differed in VASP by 0.04 eV, and 40 formation energies by 0.07 (root mean squares; 3 and 5% of the gap). From each method's conduction edge, 29 levels lay on average 0.57 eV higher in r²SCAN than in the RPA with G₀W₀'s edge, and 0.40 higher in HSE06 (19 and 14% of G₀W₀'s gap). DD-PBE0's and HISS's differed from the RPA's by 2 and 5% of it (root mean squares), though their gaps are 17% wider.", "lab_check": "We found no measured thermodynamic level or formation energy of this defect in an amorphous film, so those and their trends with composition are unchecked. HSE06's gap of amorphous InGaZnO₄ is 21% under measured ones, and DD-PBE0's and HISS's are 8 to 9% over.", "cell": {"atoms": "In48 Ga24 O108", "side_Å": 13.11, "film's_density_g/cm³": 6.44}, "site": "cell 8, site 99 (In2Ga2), an O that was chosen at random, apart from its cell's others", "that_O_in_the_perfect_film": {"its_metals_(and_how_many_O_each_has)": "Ga at 1.85 Å (4 O), In at 2.17 Å (6 O), In at 2.18 Å (6 O), Ga at 2.23 Å (5 O)", "Bader_charge_e": -1.32, "electron's_potential_energy_over_the_mean_at_O_eV": -0.34}, "cell's_gap_eV": {"r²SCAN": 1.36, "HSE06": 2.33, "DD-PBE0": 3.1, "HISS": 3.3, "HSE06, relaxed": 2.37}, "calculated_static_permittivity_in_the_correction": 14.8, "charges": [{"charge": "+2", "starting_structures": "31, of which 2 went to another place or bonding", "hydrogen_is": "one H on metal and a hydroxyl", "hydrogen": [{"nearest_O_Å": 2.661, "its_metals": "Ga at 1.66 Å (3 O), In at 2.19 Å (5 O), In at 2.44 Å (5 O)", "other_H_Å": 2.771, "Bader_charge_e": -0.48}, {"nearest_O_Å": 0.981, "next_O_Å": 1.8, "between_those_O_Å": 2.74, "nearest_O's_metals": "In at 2.09 Å (5 O), In at 2.12 Å (6 O)", "other_H_Å": 2.771, "Bader_charge_e": 0.6}], "from_the_chosen_site_Å": 1.17, "film's_change": {"furthest_move": "Ga by 1.24 Å", "move_over_0.5_Å": "1 Ga and 1 O", "bonds_broken": "1 In–O and 1 Ga–O", "bonds_made": "2 Ga–O"}, "atoms_within_3.5_Å_xyz": "H 0.49 -0.95 0.88; H -0.49 0.95 -0.88; O -0.14 1.67 -0.32; In -0.33 0.94 1.63; O -1.37 -0.53 -1.40; In -0.44 -2.29 -0.94; O 1.05 -1.25 -2.11; O -2.37 0.72 1.26; Ga 2.24 0.17 -1.87; O 2.93 0.03 -0.19; Ga 1.61 -1.87 1.68; O 1.64 1.31 2.23; In -3.17 -0.04 -0.59; O 1.34 1.57 -2.62; In -0.44 -0.09 -3.38", "H's_wavenumbers_cm⁻¹": [3383, 1520, 1064, 779, 744, 685], "formation_energy_eV": {"r²SCAN": 2.61, "HSE06": 2.67, "DD-PBE0": 3.34, "HISS": 3.62, "HSE06, relaxed": 2.73}, "of_which_the_images'_correction_in_r²SCAN_eV": 0.35, "to_add_for_a_free_energy_eV": {"for its H, against 0.05 bar of H₂": {"100 °C": 0.74}, "note": "Those two gases can't be in equilibrium together. In H₂, water sets a far lower potential for O, which wasn't calculated."}}, {"charge": "+1", "starting_structures": "2, of which 1 trapped their charge elsewhere in the film and 1 gave electrons to the conduction band", "no_form": "r²SCAN found none here, and the hybrids weren't tried."}, {"charge": "0", "starting_structures": "39", "hydrogen_is": "two H on metals", "hydrogen": [{"nearest_O_Å": 2.453, "its_metals": "Ga at 1.53 Å (3 O), In at 2.42 Å (5 O)", "other_H_Å": 2.169, "Bader_charge_e": -0.43}, {"nearest_O_Å": 2.363, "its_metals": "In at 1.81 Å (4 O), In at 2.04 Å (5 O)", "other_H_Å": 2.169, "Bader_charge_e": -0.46}], "from_the_chosen_site_Å": 0.3, "film's_change": {"furthest_move": "O by 1.85 Å", "move_over_0.5_Å": "6 O and 1 Ga", "bonds_broken": "3 In–O and 2 Ga–O", "bonds_made": "3 In–O and 2 Ga–O"}, "H's_wavenumbers_cm⁻¹": [2066, 1579, 954, 661, 594, 566], "formation_energy_eV": {"r²SCAN": 4.44, "HSE06": 4.3, "DD-PBE0": 4.3, "HISS": 4.46, "HSE06, relaxed": 4.3}, "to_add_for_a_free_energy_eV": {"note": "Those two gases can't be in equilibrium together. In H₂, water sets a far lower potential for O, which wasn't calculated."}}], "level_(+2/0)_from_the_conduction_edge_eV": {"r²SCAN": 0.91, "HSE06": 0.82, "DD-PBE0": 0.48, "HISS": 0.42, "HSE06, relaxed": 0.78}, "stable_charge_at_the_conduction_edge,_before_any_hop": {"r²SCAN": "+2", "HSE06": "+2", "DD-PBE0": "+2", "HISS": "+2", "HSE06, relaxed": "+2"}, "those_methods_agree_on_it": true, "formation_energy_of_this_site's_vacancy_with_no_H,_before_any_settling_elsewhere,_by_charge_eV": {"+2": {"r²SCAN": 2.88, "HSE06": 3.04, "DD-PBE0": 3.74, "HISS": 4.21, "HSE06, relaxed": 3.1}, "0": {"r²SCAN": 3.94, "HSE06": 3.71, "DD-PBE0": 3.74, "HISS": 4.12, "HSE06, relaxed": 3.7}}, "energy_of_filling_it_from_H₂,_for_each_H,_with_electrons_at_the_conduction_edge_eV": {"from charge 0 to 0": {"r²SCAN": 0.25, "HSE06": 0.3, "DD-PBE0": 0.28, "HISS": 0.17, "HSE06, relaxed": 0.3}, "from charge +2 to 0": {"r²SCAN": 0.78, "HSE06": 0.63, "DD-PBE0": 0.28, "HISS": 0.13, "HSE06, relaxed": 0.6}}, "notes": ["At charge 0, the film doesn't go back once the defect is undone, but in r²SCAN stays 0.13 eV over where it began."], "note_on_the_runs": "A run of rough relaxations has up to four, with the time of all and the steps of the longest.", "run_times": ["rough r²SCAN relaxations of a search, in our DFT code, 34 runs (180 to 181 atoms): 42 to 799 s each on 8 vCPUs (AMD EPYC).", "relaxations with a learned potential, and not DFT, 2 runs (181 atoms): 7 to 9 s each on one shared H100.", "r²SCAN relaxation and single point, in our DFT code, 4 runs (180 to 181 atoms): 176 to 341 s each on 8 vCPUs (AMD EPYC, Intel Xeon).", "single points in HSE06, DD-PBE0, HISS, with the search for lower states, in our DFT code, 2 runs (181 atoms): 771 to 1,630 s each on 16 vCPUs (AMD EPYC, Intel Xeon).", "HSE06 relaxation and single point, in our DFT code, 2 runs (181 atoms): 898 to 1,378 s each on 16 vCPUs (Intel Xeon).", "r²SCAN force constants by finite differences, in our DFT code, 3 runs (180 to 181 atoms): 180 to 693 s each on 8 vCPUs (AMD EPYC).", "rough r²SCAN relaxations of a search, in our DFT code, 2 runs (181 atoms): 262 to 523 s each on 4 vCPUs (AMD EPYC).", "the molecule O₂ in each method, in our DFT code (2 atoms): 82 s on one H200.", "the molecule H₂ in each method, in our DFT code (2 atoms): 61 s on one H200.", "single points in HSE06, DD-PBE0, HISS, with the search for lower states, in our DFT code (180 atoms): 38 s on one H200.", "HSE06 relaxation and single point, in our DFT code (180 atoms): 20 s on one H200.", "single points in r²SCAN, HSE06, DD-PBE0, HISS, with the search for lower states, in our DFT code (180 atoms): 149 s on one H200.", "single points in HSE06, with the search for lower states, in our DFT code (180 atoms): 36 s on one H200."]}